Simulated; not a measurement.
{"material": "amorphous C₅₁H₂₉Si₁₅O₅ at 2.197 g/cm³", "nominal_atomic_percent": {"C": 51.0, "H": 29.0, "O": 5.0, "Si": 15.0}, "how_its_cells_were_made": "Learned potentials (NEPs) cooled 6 melts of about 124 atoms (starting temperature 3800 to 4000 K) at 8.3 to 35 K/ps, at the stated density. Of several coolings of each, the amorphous one of lowest energy was annealed by the learned potential PET-MAD. The amorphous ones were 6 from NEP89. VASP, in r²SCAN+rVV10 without spin, then relaxed each glass's atoms at 0 K. Springs hindered gas molecules from forming while it was hot, and O from bonding to C or H. The density is an input. So fast a quench leaves far more dangling bonds than a real film has, and the composition may really crystallise or unmix.", "cell": "Number 4 of 6. One cell's values scatter about the glass's.", "atoms_in_the_cell": {"C": 64, "H": 36, "O": 7, "Si": 19}, "structure": {"method": "A learned potential's quench, last relaxed in r²SCAN+rVV10 by our DFT code.", "cubic_cell_side_angstrom": 10.312, "positions_angstrom": {"C": [[1.17, 7.38, 0.78], [6.5, 0.32, 3.19], [9.91, 5.44, 5.0], [1.24, 0.24, 3.99], [3.65, 0.75, 4.57], [1.27, 9.38, 6.81], [1.04, 4.54, 8.79], [5.11, 6.99, 1.11], [1.94, 3.6, 9.53], [1.45, 7.63, 2.19], [1.69, 1.37, 0.53], [1.74, 8.19, 6.25], [0.02, 0.78, 3.23], [7.81, 0.75, 8.11], [7.3, 7.77, 4.41], [1.56, 6.19, 0.17], [1.85, 2.41, 5.02], [9.6, 1.89, 6.69], [7.83, 7.11, 10.25], [8.13, 0.41, 9.53], [5.42, 9.56, 9.05], [0.74, 8.28, 8.86], [1.89, 3.85, 2.1], [4.04, 8.87, 8.88], [2.88, 7.3, 4.24], [0.0, 2.64, 7.71], [2.22, 5.69, 6.58], [1.91, 4.68, 5.74], [0.44, 3.68, 1.98], [0.67, 8.5, 2.9], [0.56, 1.72, 8.66], [9.24, 1.2, 4.28], [0.62, 4.38, 5.21], [0.72, 9.43, 8.06], [2.73, 7.18, 2.8], [0.54, 3.01, 5.03], [4.08, 6.55, 4.78], [2.22, 1.16, 4.58], [5.54, 10.09, 5.86], [2.86, 2.81, 2.11], [0.52, 8.4, 10.28], [7.33, 8.24, 7.33], [2.9, 1.69, 1.33], [7.24, 0.7, 0.36], [9.14, 0.62, 7.34], [2.12, 8.24, 4.86], [7.27, 6.81, 3.18], [8.72, 4.97, 4.19], [8.43, 5.85, 2.98], [1.59, 6.97, 6.96], [4.76, 7.14, 6.01], [1.4, 2.19, 9.65], [4.33, 0.5, 5.76], [1.33, 9.17, 4.0], [4.11, 0.76, 1.38], [1.09, 7.05, 8.27], [3.52, 9.66, 1.59], [2.78, 3.48, 5.5], [1.17, 5.91, 9.14], [10.04, 9.47, 0.39], [0.11, 4.01, 7.89], [10.22, 0.32, 8.46], [9.75, 2.1, 5.34], [9.42, 10.25, 9.66]], "H": [[9.34, 6.37, 2.66], [0.01, 4.32, 1.2], [4.79, 6.54, 3.95], [3.86, 5.5, 4.91], [0.12, 6.25, 4.47], [8.83, 0.3, 4.75], [3.51, 3.71, 4.7], [8.42, 8.26, 7.3], [3.78, 8.7, 7.83], [10.23, 3.92, 2.89], [3.12, 5.51, 7.14], [7.43, 1.75, 8.03], [3.81, 3.07, 2.56], [9.12, 10.11, 6.63], [9.6, 5.9, 5.94], [3.37, 3.17, 6.36], [2.84, 3.5, 8.9], [8.16, 5.2, 2.13], [3.8, 6.01, 9.21], [3.85, 0.83, 6.69], [3.04, 9.28, 0.69], [2.97, 6.15, 2.51], [8.04, 3.43, 0.45], [7.84, 4.92, 4.81], [4.46, 6.6, 6.92], [2.7, 9.78, 2.3], [8.3, 8.21, 4.57], [1.63, 0.31, 0.28], [3.2, 9.44, 9.28], [1.31, 10.29, 6.24], [7.78, 6.03, 10.03], [6.42, 6.16, 3.35], [4.39, 8.15, 6.15], [8.89, 3.94, 3.87], [9.74, 4.67, 7.38], [8.85, 7.45, 10.19]], "O": [[5.78, 3.7, 5.29], [6.97, 3.51, 7.97], [5.07, 2.11, 9.34], [5.46, 4.45, 2.63], [5.79, 4.46, 10.29], [7.0, 5.62, 6.52], [4.8, 4.31, 7.73]], "Si": [[2.58, 4.75, 0.71], [5.83, 3.22, 3.71], [6.44, 9.89, 7.44], [4.58, 7.22, 9.59], [6.87, 7.53, 1.48], [6.0, 9.21, 4.24], [5.41, 0.72, 10.21], [6.15, 4.29, 6.75], [4.89, 5.13, 1.21], [7.32, 9.77, 1.8], [5.64, 3.56, 8.96], [0.17, 1.86, 1.68], [4.81, 1.12, 3.11], [7.63, 1.81, 3.39], [6.64, 7.16, 6.05], [4.34, 8.19, 2.37], [9.66, 9.59, 2.2], [8.22, 2.12, 1.13], [6.66, 7.87, 9.0]]}}, "density": {"method": "It's an input.", "g_per_cm3": 2.2}, "pressure": {"method": "The static pressure at that density, in r²SCAN+rVV10 by our DFT code.", "known_error": "It was within 1.5 GPa of VASP's in 19 films. It depends on the quench, and isn't a prediction of a deposited film's stress.", "gpa": 3.3}, "thermal_conductivity": {"method": "Calculated by the harmonic theory of Allen and Feldman, in r²SCAN+rVV10 without spin, by our plane-wave PAW DFT code. That relaxed the cell's atoms again at its volume, to 0.003 eV/Å, and found its force constants by perturbation theory, at 500 eV and the k-point (¼, ¼, ¼). They were interpolated to 4×4×4 wavevectors. The long-ranged forces of the Born charges are left out in this cell, where the filled and empty levels at that k-point, which may be a defect's, lie within 0.5 eV, and the levels there are smeared by 0.05 eV. A mode's diffusivity sums its couplings to the others by the heat flux, and we gave that sum's delta function a Gaussian's standard deviation of 2.1 meV, which is four spacings of the lower half of the modes. The modes have Bose–Einstein statistics, and the structure is frozen at every temperature. Anharmonicity, the long free paths of sound waves, any electrons' heat and a film's interfaces are left out.", "known_error": "It failed its check, and can read far too low. For 17 films of silicon nitride, silicon and carbon at room temperature, it gave a median 0.7 of the measured value, and 0.4 to 1.0 for eight in ten. It told them apart no better than one constant does. Hydrogenated silicon came out at a third of the measured value, and a bulk diamond-like carbon at under a tenth. Three carbon films read 0.8 to 1.5 at room temperature, and 0.4 to 0.9 at 100 K.", "cautions": ["Some of these results are doubtful; see the notes after them."], "at_300_k_w_per_m_k": 1.03, "along_x_y_and_z_at_300_k_w_per_m_k": [0.696, 1.06, 1.33], "by_temperature_w_per_m_k": {"100 K": 0.41, "150 K": 0.631, "200 K": 0.801, "250 K": 0.93, "300 K": 1.03, "400 K": 1.17, "500 K": 1.25, "600 K": 1.31}, "notes_on_the_results": {"cautions": ["In this cell, halving or doubling the Gaussian changes the value at 100 K by 13%."]}}, "run_times": ["r²SCAN+rVV10 relaxation, perturbation theory and Allen–Feldman sums in our DFT code (126 atoms): 610 s on 16 vCPUs (AMD EPYC)."]}